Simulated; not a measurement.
{"formula": "LiLa2OsO6", "space_group": "P2_1/c", "property": "magnetic ordering temperature, exchange couplings and magnons", "method": {"name": "r²SCAN fit to collinear orders' energies, with a classical Monte Carlo", "program": "The DFT code and UppASD 6.0.2", "known_error": "On insulators in our tests, it came within a quarter of the measured ordering temperature for 8 of 17, and was mostly too high."}, "notes": ["These values belong to the calculated collinear order, which may well not be the real one, and another order would have others.", "The couplings are from the energies of collinear orders, with the relaxed crystal held. 17 runs were made, in cells of up to 40 atoms. The k-meshes have 16 to 36 points.", "The Curie–Weiss temperature is much rougher than an ordering temperature, and can have the wrong sign where couplings compete.", "A coupling's neighbours are the number of such pairs that an atom of its first site has, on average.", "With the same couplings, quantum spins S would have mean-field and Curie–Weiss temperatures (S + 1)/S times as large as these classical ones.", "The values leave out spin–orbit coupling.", "The remaining notes are on the crystal's structure and ground state.", "With spin–orbit coupling a gap in r²SCAN is usually too narrow, so it needn't be nearer the real one than the gap without.", "The magnetic orders were compared without spin–orbit coupling, which is strong on Os, and can change which is lowest.", "r²SCAN can choose the wrong magnetic order, or give one to a crystal that really has none."], "caution": "Some of these results are doubtful; see the notes after them.", "values": {"neel_temperature_K": null, "mean_field_temperature_K": null, "curie_weiss_temperature_K": -127, "model_keeps_the_order": null, "magnon_bandwidth_meV": null, "mean_spins_with_what_they_induce_μB": {"Os": 3.0}, "chief_couplings": [{"pair": "Os–Os", "distance_Å": 5.56, "neighbours": 2, "spins": "opposed", "J_meV": -1.57}, {"pair": "Os–Os", "distance_Å": 5.59, "neighbours": 4, "spins": "half opposed", "J_meV": -3.29}, {"pair": "Os–Os", "distance_Å": 5.59, "neighbours": 4, "spins": "half opposed", "J_meV": -1.76}, {"pair": "Os–Os", "distance_Å": 5.67, "neighbours": 2, "spins": "opposed", "J_meV": -4.76}]}, "measured": ["The measured magnetic order is antiferromagnetic, in a type I fcc pattern, at 3.5 K, by neutron diffraction, on a powder (Thompson et al., Physical Review B, 2016).", "The measured Weiss temperature is −154 K, from the magnetic susceptibility, on a polycrystal (Thompson et al., Physical Review B, 2016).", "A real order can be non-collinear, or repeat over a longer distance than any of the few arrangements that are calculated.", "A measured Weiss temperature is the intercept of a fit, and depends on the range that is fitted and on the crystal field as well as on the exchange.", "Measured: Curie-Weiss temperature -154 K (from the magnetic susceptibility, on a polycrystal).", "Measured: Curie-Weiss temperature -154 K (double perovskite)."], "structure": {"cell": {"a": 5.562, "b": 5.674, "c": 9.628, "beta": 125.14}, "sites": [["Li", "2a", 0, 0, 0], ["La", "4e", 0.2396, 0.0479, 0.7489], ["Os", "2d", 0.5, 0, 0.5], ["O", "4e", 0.1745, 0.1979, 0.4578], ["O", "4e", 0.2596, 0.7179, 0.455], ["O", "4e", 0.3399, 0.0208, 0.2578]], "relaxed_in": "r²SCAN", "starting_structure": "a calculated one from the Materials Project"}, "ground_state": {"method": "r²SCAN", "program": "dft", "energy_above_hull_meV_per_atom": 0, "magnetic_order": "antiferromagnetic"}, "notes_on_the_results": {"notes": ["They are fitted to E = −Σ J e·e over pairs of unit vectors, so a positive J favours parallel spins. There are 6 couplings, out to 7.9 Å, which take in those of longer bonds. Of the couplings, 2 are too small to tell from none, and taken as none. The fit misses the energies by 0.18 meV per spin, where those energies span 23 meV per spin.", "All of one atom's couplings add up to: Os +12.7 meV. In such a sum each counts as positive where it favours this order. In the model, parallel spins lie 23 meV per spin above this order, with the structure held.", "Cooled in UppASD, the model ends in a spiral or canted state, 0.25 meV per spin below this order. That gain is 3.7% of the cooled state's energy. In that state the Os–Os pairs at 5.59 Å that are parallel in this order have a mean cosine of −0.18, and the Os–Os pairs at 5.59 Å that are opposed in this order have a mean cosine of +0.17. The gain is under twice what the fit misses its own energies by, so it doesn't show which state is really lower.", "In a classical Monte Carlo (UppASD) the cooled state orders at 19 K, against 51 K in mean field. Since that state isn't the collinear order that was calculated, neither of its temperatures is given as a value. In one direction the order has next to no stiffness, so the Monte Carlo's figure depends much on the shape of the sample that was simulated, and isn't given as a value.", "The remaining notes are on the crystal's structure and ground state.", "The ground state's band edges weren't searched for again with spin–orbit coupling, so its gap with that may be too wide.", "Without a U, the gap in r²SCAN of a compound with moments on an open d shell can be several times too narrow."]}, "run_times": {"this_property": ["r²SCAN single point, 16 runs (spin-polarised): from 8 s (20 atoms, 36 k-points) to 31 s (40 atoms, 16 k-points) on 16 vCPUs (AMD EPYC), summing to 3.9 min.", "r²SCAN single point (20 atoms, 36 k-points, spin-polarised): 21 s on 4 vCPUs (AMD EPYC).", "UppASD, classical Heisenberg Monte Carlo temperature scan with the model's ground state (4 spins and 24 couplings per cell, supercells of some thousands of spins): 2.9 min on 16 vCPUs (AMD EPYC).", "Together these used 1.8 vCPU-hours."]}}